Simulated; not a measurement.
{"formula": "CaSn(AsO4)2", "space_group": "C2/m", "property": "effective masses", "method": {"name": "r²SCAN without spin–orbit coupling or phonons, as the bare bands' conductivity masses, averaged over each edge's carriers at 300 K", "program": "The DFT code and BoltzTraP2 26.3.1", "known_error": "In our tests against HSE06 with spin–orbit coupling, r²SCAN's mean masses were 8% off for the electrons of 12 semiconductors and 13% off for the holes of nine, which were mostly too light."}, "notes": ["A carrier's mass is the harmonic mean over directions.", "The distance to the next band is the least at one k-point, among the states within 0.1 eV of the edge.", "Coordinates of k are in the reciprocal axes of the conventional cell.", "The remaining notes are on the crystal's structure and ground state.", "The gap in r²SCAN is typically 20 to 30% too narrow, by our tests."], "structure": {"cell": {"a": 8.125, "b": 5.541, "c": 7.226, "beta": 91.38}, "sites": [["Ca", "2a", 0, 0, 0], ["Sn", "2c", 0, 0, 0.5], ["As", "4i", 0.3638, 0, 0.7288], ["O", "4i", 0.2466, 0, 0.5331], ["O", "4i", 0.2788, 0, 0.9328], ["O", "8j", 0.0157, 0.2465, 0.2842]], "relaxed_in": "r²SCAN", "starting_structure": "a calculated one, made by putting other elements into a structure from the Materials Project or the Crystallography Open Database and relaxing it with the learned potential PET-OMat"}, "values": {"electron_mass_mₑ": 0.47, "electron_masses_by_direction_mₑ": {"along b": 0.36, "at 10° from the normal to the bc plane": 0.5, "at 10° from c": 0.61}, "electron_density_of_states_mass_mₑ": 0.47, "effective_density_of_conduction_states_at_300_K_per_cm3": 8.1e+18, "conduction_bottom_at": "Γ", "distance_to_the_next_conduction_band_eV": 2.43, "hole_mass_mₑ": 2.7, "hole_masses_by_direction_mₑ": {"along b": 1.4, "at 14° from [10−1]": 3.1, "at 7° from [101]": 31}, "hole_density_of_states_mass_mₑ": 4.5, "effective_density_of_valence_states_at_300_K_per_cm3": 2.4e+20, "valence_top_at": "zone-boundary point k = (0, 0, 0.5)", "distance_to_the_next_valence_band_eV": 0.4}, "ground_state": {"method": "r²SCAN", "program": "dft", "energy_above_hull_meV_per_atom": 36, "magnetic_order": "none"}, "run_times": {"this_property": ["r²SCAN single point with band energies, 5 runs (12 atoms, 64 k-points): from 7 s (bands at 101 k-points) to 15 s (bands at 320 k-points) on 16 vCPUs (AMD EPYC), summing to 51 s.", "BoltzTraP2, band interpolation and Boltzmann transport (12 atoms, 3 bands, 602 irreducible k-points): 8 s on 4 vCPUs (AMD EPYC).", "Together these used 14 vCPU-minutes."]}}